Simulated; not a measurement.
{"formula": "Mg8RuZn2", "space_group": "C2/m", "property": "relaxed structure and formation energy", "method": {"name": "r²SCAN", "program": "dft", "known_error": "On alloys and other crystals with few anions or none in our tests, it missed measured formation enthalpies by 0.05 eV per atom and volumes by 1.5% on average. Its competing phases and elements may have used any of our builds. Put on one zero, their energies agreed within 0.13 meV per atom in nine of ten, but about one magnetic run in fifty ended in another state."}, "notes": ["A learned potential took the relaxation's first steps, and DFT finished it. No distortion of lower symmetry was looked for, except any that an order of spins or orbitals brings, so the crystal may be unstable against one.", "The hull is built from a list of measured and predicted phases of these elements, in the same method. Most of those were relaxed by a learned potential and then loosely by DFT, which in a few left the potential's cell as it was.", "In our tests the cohesive energies of 22 transition metals missed by 0.4 eV per atom on average, and a compound carries its elements' errors in proportion.", "The states at the Fermi level are averaged over about 0.1 eV.", "A label such as Mg1 counts that element's sites, in the structure's order.", "The formation energy is relative to hcp Mg, hcp Ru and hcp Zn.", "Our list of phases has no other structure of this formula, so none was compared."], "values": {"formation_energy_eV_per_atom": -0.022, "energy_above_hull_meV_per_atom": 74, "cohesive_energy_eV_per_atom": 2.11, "band_gap_eV": 0.0, "states_at_fermi_level_per_eV_per_atom": 0.44, "unenhanced_sommerfeld_coefficient_mJ_per_K2_per_mol_of_atoms": 1.03, "density_g_per_cm3": 3.37, "volume_Å3_per_atom": 19.11, "magnetic_order": "none", "dimensions_of_bonding": 3, "is_polar": false, "nearest_neighbours_Å": {"Mg–Ru": 2.7, "Mg–Zn": 2.76, "Mg–Mg": 2.88}, "neighbours": {"Mg1": "1 Ru at 2.70 Å, 3 Zn (2 at 2.78 and 1 at 3.31 Å) and 6 Mg at 2.96 to 3.17 Å", "Mg2": "1 Ru at 2.70 Å, 3 Zn (1 at 2.76 and 2 at 2.96 Å) and 8 Mg at 2.96 to 3.30 Å", "Mg3": "8 Mg at 2.88 to 3.17 Å, 3 Zn (1 at 2.89 and 2 at 2.94 Å) and 2 Ru at 3.30 Å", "Mg4": "2 Ru at 2.81 Å, 8 Mg (6 at 2.88 to 2.96 and 2 at 3.32 to 3.58 Å) and 2 Zn at 2.91 and 3.42 Å", "Ru": "12 Mg (4 at 2.70, 4 at 2.81 and 4 at 3.30 Å) [distorted cuboctahedron]", "Zn": "11 Mg at 2.76 to 3.42 Å"}, "lowest_mixture_of_other_formulas": [{"formula": "Mg", "share_of_atoms": 0.561}, {"formula": "Mg2RuZn3", "space_group": "R-3m", "share_of_atoms": 0.364, "formation_energy_eV_per_atom": -0.238, "structure_is_from": "Alexandria"}, {"formula": "Mg3Ru2", "space_group": "P4_132", "share_of_atoms": 0.076, "formation_energy_eV_per_atom": -0.138, "structure_is_from": "the Materials Project"}], "energy_above_that_mixture_meV_per_atom": 74}, "structure": {"cell": {"a": 14.938, "b": 4.535, "c": 6.786, "beta": 113.89}, "sites": [["Mg", "4i", 0.1085, 0, 0.4295], ["Mg", "4i", 0.1624, 0, 0.9181], ["Mg", "4i", 0.3285, 0, 0.7724], ["Mg", "4i", 0.477, 0, 0.2196], ["Ru", "2a", 0, 0, 0], ["Zn", "4i", 0.3078, 0, 0.3301]], "relaxed_in": "r²SCAN", "before_relaxation": {"source": "a calculated one from the Alexandria database", "space_group": "C2/m", "cell": {"a": 15.102, "b": 4.555, "c": 6.832, "beta": 113.67}, "sites": [["Mg", "4i", 0.1057, 0, 0.4296], ["Mg", "4i", 0.1624, 0, 0.9188], ["Mg", "4i", 0.328, 0, 0.7704], ["Mg", "4i", 0.477, 0, 0.2163], ["Ru", "2a", 0, 0, 0], ["Zn", "4i", 0.3091, 0, 0.3293]]}}, "notes_on_the_results": {"notes": ["No lower state came from starting with parallel or opposed spins."]}, "run_times": {"relaxation_and_ground_state": ["The learned potential PET-MAD, first guess at the structure, which DFT may not use (11 atoms): 15 s on 4 vCPUs (AMD EPYC).", "r²SCAN single point, 5 runs (11 atoms): from 14 s (192 k-points, light settings) to 25 s (48 k-points, spin-polarised) on 4 vCPUs (AMD EPYC), summing to 83 s.", "r²SCAN single point, 7 runs: from 8 s (11 atoms, 160 k-points, spin-polarised, light settings) to 21 s (22 atoms, 96 k-points, spin-polarised, light settings) on 16 vCPUs (AMD EPYC), summing to 94 s.", "r²SCAN relaxation, 2 runs (11 atoms): 12 s (192 k-points, 5 steps) and 19 s (432 k-points, 4 steps) on 16 vCPUs (AMD EPYC).", "r²SCAN single point with band energies (11 atoms, 243 k-points, bands at 282 k-points): 11 s on 16 vCPUs (AMD EPYC).", "Together these used 43 vCPU-minutes."]}}